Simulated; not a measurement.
{"formula": "BaSi2O2N2", "space_group": "Cmc2_1", "property": "relaxed structure and formation energy", "method": {"name": "r²SCAN", "program": "dft", "known_error": "On compounds other than oxides and halides in our tests, it missed measured formation enthalpies by 0.06 eV per atom and volumes by 1.6% on average. Its competing phases and elements may have used any of our builds. Put on one zero, their energies agreed within 0.13 meV per atom in nine of ten, but about one magnetic run in fifty ended in another state."}, "notes": ["A learned potential took the relaxation's first steps, and DFT finished it. No distortion of lower symmetry was looked for, except any that an order of spins or orbitals brings, so the crystal may be unstable against one.", "The hull is built from a list of measured and predicted phases of these elements, in the same method. Most of those were relaxed by a learned potential and then loosely by DFT, which in a few left the potential's cell as it was.", "The formation energy is relative to bcc Ba, diamond Si, O₂ molecules and N₂ molecules.", "The gap in r²SCAN is typically 20 to 30% too narrow, by our tests."], "caution": "Some of these results are doubtful; see the notes after them.", "structure": {"cell": {"a": 14.407, "b": 5.333, "c": 4.834}, "sites": [["Ba", "4a", 0, 0.2442, 0], ["Si", "8b", 0.1999, 0.3386, 0.4469], ["O", "8b", 0.0932, 0.2618, 0.5014], ["N", "8b", 0.2207, 0.3676, 0.0927]], "relaxed_in": "r²SCAN", "before_relaxation": {"source": "a calculated one from the Alexandria database", "space_group": "Cmc2_1", "cell": {"a": 14.566, "b": 5.4, "c": 4.878}, "sites": [["Ba", "4a", 0, 0.2461, 0], ["Si", "8b", 0.2002, 0.3395, 0.4497], ["O", "8b", 0.0931, 0.2661, 0.5017], ["N", "8b", 0.2221, 0.3691, 0.0966]]}}, "values": {"formation_energy_eV_per_atom": -2.287, "energy_above_hull_meV_per_atom": 0, "cohesive_energy_eV_per_atom": 6.09, "band_gap_eV": 3.53, "gap_is_direct": false, "least_direct_gap_eV": 3.56, "density_g_per_cm3": 4.53, "volume_Å3_per_atom": 13.27, "magnetic_order": "none", "dimensions_of_bonding": 3, "is_polar": true, "nearest_neighbours_Å": {"Si–O": 1.61, "Si–N": 1.74, "Ba–O": 2.76}, "neighbours": {"Ba": "8 O at 2.76 to 3.01 Å and 2 N at 3.28 Å", "Si": "1 O at 1.61 Å and 3 N (2 at 1.74 and 1 at 1.75 Å) [SiON₃ tetrahedron, angles 107 to 114°]", "O": "1 Si at 1.61 Å and 4 Ba at 2.76 to 3.01 Å", "N": "3 Si (2 at 1.74 and 1 at 1.75 Å) and 1 Ba at 3.28 Å"}, "shortest_distances_of_other_pairs_Å": {"Si–Si": 2.97, "Ba–Ba": 3.55, "Ba–Si": 3.63}, "lowest_mixture_of_other_formulas": [{"formula": "BaSi6ON8", "space_group": "Imm2", "share_of_atoms": 0.49, "formation_energy_eV_per_atom": -1.545, "structure_is_from": "the Materials Project"}, {"formula": "Ba2SiO4", "space_group": "Pnma", "share_of_atoms": 0.286, "formation_energy_eV_per_atom": -3.263, "structure_is_from": "the Materials Project"}, {"formula": "Ba3Si6O9N4", "space_group": "P3", "share_of_atoms": 0.225, "formation_energy_eV_per_atom": -2.638, "structure_is_from": "the Materials Project"}], "energy_above_that_mixture_meV_per_atom": -5}, "measured": ["Measured on BaSi2O2N2 (phase not stated): band gap 6.6 eV.", "Measured on BaSi2N2O2 (Pbcn): volume 13.27 Å³/atom (diffraction)."], "notes_on_the_results": {"notes": ["In a separate calculation of its elastic constants at 0 K, a strain lowered the structure's energy, so it came out mechanically unstable. These values are for it undistorted.", "Through its 8 O and 2 N, Ba shares faces with 4 Ba, edges with 4 Ba and 4 Si, and corners with 6 Si. Through its 1 O and 3 N, Si shares edges with 2 Ba, and corners with 3 Ba and 6 Si (Si–N–Si 117 to 121°).", "Another structure of this formula, a measured one (COD 1528627) in space group Pbcn, is level with the crystal, and has nearly the same volume.", "No moments survive from a start with parallel spins.", "The band gap is indirect, from the zone-boundary point k = (1, 0, 0) to Γ. The least direct gap lies at the zone-boundary point k = (1, 0, 0). Here k is in the reciprocal axes of the conventional cell."]}, "run_times": {"relaxation_and_ground_state": ["The learned potential PET-MAD, first guess at the structure, which DFT may not use (14 atoms): 15 s on 4 vCPUs (AMD EPYC).", "r²SCAN single point, 2 runs (14 atoms): 17 s (75 k-points, spin-polarised) and 25 s (216 k-points) on 4 vCPUs (AMD EPYC).", "r²SCAN relaxation (14 atoms, 75 k-points, 6 steps): 19 s on 4 vCPUs (AMD EPYC).", "r²SCAN single point with band energies (14 atoms, 75 k-points, bands at 83 k-points): 14 s on 16 vCPUs (AMD EPYC).", "r²SCAN single point with band energies, 2 runs (14 atoms, 75 k-points): 15 s (bands at 10 k-points) and 17 s (bands at 25 k-points) on 4 vCPUs (AMD EPYC).", "Together these used 11 vCPU-minutes."]}}